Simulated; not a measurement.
{"formula": "Cs2S2O7", "space_group": "C2/c", "property": "spin–orbit splittings at the band edges", "method": {"name": "r²SCAN with spin–orbit coupling", "program": "dft", "known_error": "In our tests on 11 semiconductors with no atom heavier than tellurium, r²SCAN's split-off energies were typically 5% under the measured ones (in Carrier and Wei, arXiv:cond-mat/0403409), while its gaps are usually too narrow, and its spin splittings have had only one test against measurement (Sakano et al., arXiv:1205.3005)."}, "notes": ["The bands, and so the gap, were made self-consistent with spin–orbit coupling, with no atom moved.", "The crystal has an inversion, which with time reversal keeps every level twofold, so no band's spins are split.", "Coordinates of k are in the reciprocal axes of the conventional cell.", "The remaining notes are on the crystal's structure and ground state.", "The gap in r²SCAN is typically 20 to 30% too narrow, by our tests."], "values": {"r²SCAN_gap_without_the_coupling_eV": 6.0, "r²SCAN_gap_with_the_coupling_eV": 6.0, "valence_top_at": "near k = (0.33, 0.5, 0.25)", "conduction_bottom_at": "Γ", "valence_spin_splitting_meV": 0, "valence_spin_splitting_coefficient_α_eV_Å": 0, "conduction_spin_splitting_meV": 0, "conduction_spin_splitting_coefficient_α_eV_Å": 0}, "structure": {"cell": {"a": 13.516, "b": 7.917, "c": 7.995, "beta": 90.56}, "sites": [["Cs", "8f", 0.144, 0.1609, 0.3313], ["S", "8f", 0.0946, 0.312, 0.8397], ["O", "4e", 0, 0.5895, 0.25], ["O", "8f", 0.0538, 0.2093, 0.9726], ["O", "8f", 0.1401, 0.2118, 0.7088], ["O", "8f", 0.1539, 0.4537, 0.895]], "relaxed_in": "r²SCAN", "starting_structure": "a guess, made by putting other elements into another crystal's structure, and relaxing or resizing it with learned potentials"}, "ground_state": {"method": "r²SCAN", "program": "dft", "energy_above_hull_meV_per_atom": 0, "magnetic_order": "none"}, "notes_on_the_results": {"notes": ["Without the coupling, neither edge is a threefold level that lies clear of the other bands, so no split-off energy is given."]}, "run_times": {"this_property": ["r²SCAN+SOC single point with band energies (22 atoms, 24 k-points, with a search for the band edges over many further k-points): 34 s on 16 vCPUs (Intel Xeon)."]}}